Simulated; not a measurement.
{"series": "Permittivity and gap: rock-salt BaO with 4 M for Ba in 16 formula units, with its cations in a quasi-random order, stress-free", "what_changes": "M", "about": "These values are gathered from the members' own records, and the series may have further members that aren't given here. A pair of members is compared in the methods that have both. The methods disagree on it if two put it in opposite orders, each by more than any stated margin, and it's otherwise too close to tell if one is within that margin. Signs are counted likewise. A percentage is null where the mean size is within the margin. Agreement between methods doesn't show that they're right.", "quantities": [{"quantity": "1000 over the mean static permittivity", "methods_and_checks": ["DFT in VASP at 0 K, in small ordered cells, from structures that the learned potential PET-MAD proposed. Each functional has its own relaxations. Of the checks against measurements that bear on such cells, r²SCAN+rVV10 passed 2 and missed 1, as the members' records say. It missed the check of changes with doping and alloying. A doped cell is one arrangement in one shape of cell, either of which can decide the sign of a change."], "members": [{"member": "Ca", "note": "By formal charges, its ions' shifts give a polarisation in µC/cm² of 9 in r²SCAN+rVV10, 16.8 in PBEsol and 17.4 in the LDA. Its own record lists a doubt.", "r²SCAN+rVV10": 21.3, "PBEsol": 24.9, "LDA": 28.2}, {"member": "Mg", "note": "By formal charges, its ions' shifts give a polarisation in µC/cm² of 30.5 in r²SCAN+rVV10, 25.3 in PBEsol and 28.7 in the LDA. Its own record lists a doubt.", "r²SCAN+rVV10": 52.6, "PBEsol": 58.6, "LDA": 50.7}], "agreement": {"margin": 0.6, "all methods": {"on_each_member's_sign": {"agree": 2, "disagree": 0}, "on_each_pair's_order": {"agree": 1, "disagree": 0}}, "PBEsol against r²SCAN+rVV10": {"on_each_member's_sign": {"agree": 2, "disagree": 0}, "on_each_pair's_order": {"agree": 1, "disagree": 0}, "mean_difference": 4.8, "mean_absolute_difference_as_percent_of_the_mean_size": 13.0, "mean_absolute_difference_in_changes_between_members_as_percent_of_their_mean_size": 7.7}, "LDA against r²SCAN+rVV10": {"on_each_member's_sign": {"agree": 2, "disagree": 0}, "on_each_pair's_order": {"agree": 1, "disagree": 0}, "mean_difference": 2.5, "mean_absolute_difference_as_percent_of_the_mean_size": 11.9, "mean_absolute_difference_in_changes_between_members_as_percent_of_their_mean_size": 28.1}}}, {"quantity": "the permittivity between fields of ±1 MV/cm along the most polarisable axis", "methods_and_checks": ["DFT in VASP at 0 K, in small ordered cells, from structures that the learned potential PET-MAD proposed. Each functional has its own relaxations. For such cells it has no check against measurements. A doped cell is one arrangement in one shape of cell, either of which can decide the sign of a change."], "members": [{"member": "Ca", "note": "Its own record lists a doubt.", "r²SCAN+rVV10": 56.6, "PBEsol": 52.8, "LDA": 47.3}, {"member": "Mg", "note": "Its own record lists a doubt.", "r²SCAN+rVV10": 21.2, "PBEsol": 19.6, "LDA": 20.8}], "agreement": {"margin": 1.4, "all methods": {"on_each_member's_sign": {"agree": 2, "disagree": 0}, "on_each_pair's_order": {"agree": 1, "disagree": 0}}, "PBEsol against r²SCAN+rVV10": {"on_each_member's_sign": {"agree": 2, "disagree": 0}, "on_each_pair's_order": {"agree": 1, "disagree": 0}, "mean_difference": -2.7, "mean_absolute_difference_as_percent_of_the_mean_size": 6.9, "mean_absolute_difference_in_changes_between_members_as_percent_of_their_mean_size": 6.2}, "LDA against r²SCAN+rVV10": {"on_each_member's_sign": {"agree": 2, "disagree": 0}, "on_each_pair's_order": {"agree": 1, "disagree": 0}, "mean_difference": -4.85, "mean_absolute_difference_as_percent_of_the_mean_size": 12.5, "mean_absolute_difference_in_changes_between_members_as_percent_of_their_mean_size": 25.1}}}, {"quantity": "the gap, in eV", "methods_and_checks": ["DFT in VASP at 0 K, in small ordered cells, from structures that the learned potential PET-MAD proposed. Each functional has its own relaxations, but for the hybrids and any G₀W₀, which are on the r²SCAN+rVV10 structures. Of the checks against measurements that bear on such cells, HSE06 passed 1 and missed none, as the members' records say. A doped cell is one arrangement in one shape of cell, either of which can decide the sign of a change."], "members": [{"member": "Ca", "note": "Its own record lists a doubt.", "r²SCAN+rVV10": 2.51, "PBEsol": 2.21, "LDA": 2.1, "HSE06": 3.56, "dielectric-dependent hybrid": 4.15}, {"member": "Mg", "note": "Its own record lists a doubt.", "r²SCAN+rVV10": 2.98, "PBEsol": 2.64, "LDA": 2.66, "HSE06": 4.03, "dielectric-dependent hybrid": 4.72}], "agreement": {"margin": 0.02, "all methods": {"on_each_member's_sign": {"agree": 2, "disagree": 0}, "on_each_pair's_order": {"agree": 1, "disagree": 0}}, "PBEsol against r²SCAN+rVV10": {"on_each_member's_sign": {"agree": 2, "disagree": 0}, "on_each_pair's_order": {"agree": 1, "disagree": 0}, "mean_difference": -0.32, "mean_absolute_difference_as_percent_of_the_mean_size": 11.7, "mean_absolute_difference_in_changes_between_members_as_percent_of_their_mean_size": 8.5}, "LDA against r²SCAN+rVV10": {"on_each_member's_sign": {"agree": 2, "disagree": 0}, "on_each_pair's_order": {"agree": 1, "disagree": 0}, "mean_difference": -0.365, "mean_absolute_difference_as_percent_of_the_mean_size": 13.3, "mean_absolute_difference_in_changes_between_members_as_percent_of_their_mean_size": 19.1}, "HSE06 against r²SCAN+rVV10": {"on_each_member's_sign": {"agree": 2, "disagree": 0}, "on_each_pair's_order": {"agree": 1, "disagree": 0}, "mean_difference": 1.05, "mean_absolute_difference_as_percent_of_the_mean_size": 38.3, "mean_absolute_difference_in_changes_between_members_as_percent_of_their_mean_size": 0.0}, "dielectric-dependent hybrid against r²SCAN+rVV10": {"on_each_member's_sign": {"agree": 2, "disagree": 0}, "on_each_pair's_order": {"agree": 1, "disagree": 0}, "mean_difference": 1.69, "mean_absolute_difference_as_percent_of_the_mean_size": 61.6, "mean_absolute_difference_in_changes_between_members_as_percent_of_their_mean_size": 21.3}}}]}